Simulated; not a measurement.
{"film": "amorphous Ga–Zn oxide (Ga:Zn = 2:1)", "defect": "one added H", "method": "Plane-wave PAW DFT in VASP 6.6.1, with the potentials In_d, Ga_d_GW, Zn, O and H, at 450 eV, in a periodic amorphous cell of about 72 metal atoms, made self-consistent at the one k-point (¼, ¼, ¼). Each run begins with a rough one in PBEsol, which in a charged cell gives a BRMIX warning, as it starts from neutral atoms. Every run is a single point at a structure that r²SCAN relaxed in our DFT code, in a cell that a learned potential had quenched. A defect's structure is a minimum from a search about one site. It needn't be the lowest there, nor its charge the stable one. The cell has one defect for about 100 O, and a uniform background cancels any charge. Its O are matched to the perfect film's by the least movement, which also names any vacant site, and a distance from the defect is from the nearest of that site and its H. r²SCAN and LAK are meta-GGAs, and HSE06 is a screened hybrid. A quadrupole coupling, as NMR sees it, is C_Q = eQV_zz/h, where V_zz is the largest principal value in size of the electric field gradient at the nucleus, with the atoms at rest and no spin. η is that tensor's asymmetry, from 0 to 1, and near 1 the sign of C_Q means little. Q is 2.85783 for ²H, −25.58 for ¹⁷O, 772 for ¹¹⁵In, 107 for ⁷¹Ga and 122 for ⁶⁷Zn, in mb (Pyykkö, Mol. Phys. 116, 1328, 2018), the last good to 8%. The cores are frozen, so their polarisation is left out. The atoms described are any H, any hydroxyl's O, the nearest metal to any H on metal and, where electrons are trapped, the nearby metal or pair of metals whose spheres gain most s electrons in r²SCAN. Beside an H, those must also match the metals that hold the electrons in our DFT code. If that leaves no O or no metal, the most changed one is added, which is that within 4 Å whose 1s level the defect moves most, up or down. In, Ga and Zn count as bonded to O within 2.65, 2.35 and 2.5 Å, and to H within 2.45, 2.2 and 2.25, and H to O within 1.3.", "film's_making": "The film is modelled by 8 cubic, periodic and stoichiometric cells of 168 atoms, with no surface and no hydrogen of their own. A learned potential cooled each from a melt, at 10 K/ps from 1,900 to 700 K, at no pressure. r²SCAN relaxed the cells to zero pressure, though a cube keeps a shear stress of about 1 GPa, and aged them: it put a vacancy (neutral, and +2) or a proton at each O, or a hydride beside each metal atom, relaxed, undid that and relaxed again, and kept any form that was over 0.04 eV lower with no O–O or metal–metal bond. A wider search can still find lower ones. A sputtered or ALD film isn't made so, and its structure may differ.", "known_errors": "Against PySCF's r²SCAN with all electrons in 11 small molecules, the gradients at In, Ga and Zn were on average 10 to 12% too small with the usual potentials, and 2 to 4% with semicore ones, which free the next s and p shells. With either they were about 4% too small at O, and 3% too large at H. In four cells of amorphous InGaZnO₄, semicore potentials raised In's by 10%, Ga's by 9% and Zn's by 4%. No value here is corrected for that. In five defects' cells with the usual potentials, a cutoff of 600 eV or four k-points moved an element's in r²SCAN by under 1% on average. No larger cell was tried, and no second code has repeated a film.", "lab_check": "Against seven measured couplings of Zn, Ga and O in crystalline oxides and hydroxides, r²SCAN's median miss was 20%, which misses our bar of 15%, LAK's 20% and HSE06's 18%. r²SCAN's were 20 to 26% too small at three Ga, 43% at the one Zn, and up to 17% too large at three O. With semicore potentials, which we tried afterwards, its median miss was 18%. We found none at In or H, or in a film.", "series": "Quadrupole couplings: added H atoms in amorphous Ga–Zn oxide (Ga:Zn = 2:1)", "cell": {"name": "cell 5, site 152", "atoms_with_no_defect": "Ga48 Zn24 O96", "side_Å": 12.79, "film's_density_g/cm³": 5.08}, "charge": "+1", "hydrogen_is": "a hydroxyl", "atoms_within_4_Å_of_the_defect_or_described_below,_by_their_numbers_in_this_cell,_xyz_in_Å": "H 168: 0.00 0.00 0.00; O 151: -0.38 -0.78 -0.43; O 142: -0.38 1.78 -1.05; Ga 41: -1.26 0.14 -1.88; Zn 63: 1.03 -2.41 -0.08; Zn 49: -2.02 -1.36 0.98; O 159: -0.65 -1.07 2.63; Ga 16: 1.31 2.57 -0.74; O 126: 2.77 -1.21 -0.43; O 95: -1.28 2.17 1.75; O 133: 1.67 2.43 1.07; O 128: -0.90 -3.03 0.81; Zn 56: -1.61 2.91 -0.06; O 121: -3.14 0.18 1.35; Ga 5: 0.96 -0.19 3.32; O 129: 2.54 0.07 2.50; O 90: -0.55 0.80 -3.45; O 107: -3.10 0.59 -1.70; Zn 62: 3.03 0.14 -1.92; Ga 25: 0.32 2.72 2.36; O 98: 2.50 1.90 -1.93; O 120: 1.63 -2.77 1.87; O 144: -2.12 -1.39 -2.74; Ga 47: -0.08 -2.86 2.50; Zn 59: 3.68 -0.73 1.19; O 81: -0.01 -3.17 -2.42; Ga 18: -2.62 1.34 2.70", "nuclei": [{"nucleus": "²H of atom 168", "is": "a hydroxyl's H", "neighbours_(and_how_many_O_each_metal_has)": "nearest O at 0.971 and 2.10 Å; its O has Ga at 1.93 Å (5 O), Zn at 2.18 Å (5 O), Zn at 2.24 Å (5 O)", "C_Q_MHz": {"r²SCAN": 0.284, "LAK": 0.285, "HSE06": 0.286}, "η": {"r²SCAN": 0.04, "LAK": 0.04, "HSE06": 0.04}}, {"nucleus": "¹⁷O of atom 151", "is": "a hydroxyl's O", "neighbours_(and_how_many_O_each_metal_has)": "Ga at 1.93 Å (5 O), Zn at 2.18 Å (5 O), Zn at 2.24 Å (5 O); H at 0.971 Å", "from_the_defect_Å": 0.97, "in_the_perfect_film": "Ga at 1.85 Å (5 O), Zn at 1.93 Å (4 O), Zn at 2.02 Å (4 O)", "moved_from_there_Å": 0.43, "in_the_perfect_film_in_r²SCAN": {"C_Q_MHz": 6.41, "η": 0.43}, "C_Q_MHz": {"r²SCAN": -5.45, "LAK": -5.73, "HSE06": -5.46}, "η": {"r²SCAN": 0.69, "LAK": 0.6, "HSE06": 0.71}}, {"nucleus": "⁷¹Ga of atom 47", "is": "the most changed metal within 4 Å", "neighbours": "O at 1.82, 1.83, 1.88 and 1.89 Å; nearest metal Zn at 2.85 Å", "from_the_defect_Å": 3.8, "in_the_perfect_film": "O at 1.83, 1.83, 1.84 and 1.86 Å; nearest metal Ga at 3.02 Å", "moved_from_there_Å": 0.14, "in_the_perfect_film_in_r²SCAN": {"C_Q_MHz": -7.6, "η": 0.5}, "C_Q_MHz": {"r²SCAN": 14.4, "LAK": 14.6, "HSE06": 15.0}, "η": {"r²SCAN": 0.79, "LAK": 0.8, "HSE06": 0.8}}], "other_atoms_within_4_Å": {"columns": "the atom (and its neighbours), its distance from the defect in Å, C_Q in MHz in the perfect film in r²SCAN, the same here in r²SCAN, LAK and HSE06, and η here in r²SCAN", "rows": ["O 142 (Ga2Zn2) 2.10 3.63 -3.42 -3.28 -3.52 0.92", "Ga 41 (5 O) 2.27 -20.9 11.8 11.7 12.2 0.86", "Zn 63 (5 O, was 4 O) 2.62 21.8 9.4 9.6 9.4 0.74", "Zn 49 (5 O, was 4 O) 2.62 34.1 33.6 34.3 33.6 0.67", "O 159 (Ga2Zn2, was Ga2Zn) 2.92 3.38 -2.88 -2.83 -2.91 0.90", "Ga 16 (4 O) 2.98 10.3 13.4 13.3 14.0 0.47", "O 126 (GaZn3) 3.05 1.29 -1.18 -1.17 -1.27 0.89", "O 95 (Ga2Zn) 3.06 5.28 4.82 4.45 5.02 0.83", "O 133 (Ga3) 3.13 6.27 5.96 5.56 6.19 0.61", "O 128 (Ga2Zn2, was Ga2Zn) 3.26 -4.35 -3.05 -2.87 -3.21 0.46", "Zn 56 (4 O) 3.32 -12.6 10.3 10.7 10.7 0.99", "O 121 (Ga2Zn) 3.42 5.77 5.72 5.36 5.89 0.41", "Ga 5 (4 O) 3.46 22.6 -23.8 -23.7 -24.7 0.68", "O 129 (Ga2Zn) 3.57 4.55 4.29 -3.87 4.54 0.94", "O 90 (Ga2Zn) 3.58 3.94 4.12 3.80 4.30 0.44", "O 107 (Ga3) 3.59 5.31 5.17 4.90 5.32 0.15", "Zn 62 (4 O) 3.59 -30.6 -29.8 -29.8 -31.2 0.25", "Ga 25 (4 O) 3.61 -15.9 -19.0 -19.0 -19.8 0.62", "O 98 (GaZn2) 3.68 4.51 4.54 4.21 4.69 0.35", "O 120 (Ga2Zn) 3.71 5.15 4.48 4.18 4.65 0.41", "O 144 (Ga3, was Ga4) 3.73 3.16 5.06 4.78 5.22 0.36", "Zn 59 (4 O) 3.93 22.8 24.2 24.7 24.6 0.27", "O 81 (Ga2Zn) 3.99 3.80 2.56 2.37 2.68 0.89", "Ga 18 (4 O) 4.00 -16.2 -15.8 -15.7 -16.3 0.76"]}, "run_times": ["r²SCAN ground state, with core levels and field gradients, in VASP, 2 runs (168 to 169 atoms): 459 to 681 s each on 16 vCPUs (AMD EPYC).", "LAK ground state, with core levels and field gradients, in VASP (169 atoms): 498 s on 16 vCPUs (Intel Xeon).", "HSE06 ground state, with core levels and field gradients, in VASP (169 atoms): 2,937 s on 16 vCPUs (Intel Xeon)."]}